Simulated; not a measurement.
{"formula": "Hf6AlSn", "space_group": "P4/mmm", "property": "orbital make-up of the electronic states", "method": {"name": "r²SCAN, with Löwdin's projections of the states", "program": "our DFT code", "known_error": "In our tests on 61 crystals, our DFT code and VASP agreed within 0.05 eV on a centre and 1 point on a share nine times in ten, but another choice of orbitals often changes a share by 10 to 60% of itself, and typically moves a centre by 0.1 eV, or by 0.3 for an early metal's d and 0.7 for a metal's p."}, "notes": ["Our DFT code projects the states on free atoms' orbitals, made orthogonal by Löwdin's method, and our own script averages over energy, so counts and shares are approximate.", "A shell's centre is the mean energy of the middle 80% of its filled states, over all its element's atoms, and its marks are the means around their 10% and 90% points. Its count includes its share of the bonds, so a formally empty shell has one too.", "Energies are from the Fermi level, and states are counted down to −17 eV. A shell may have gaps between its marks, so its centre is a mean and needn't be a level. Weight in a distant band can pull a mark far out, and the centre too.", "Densities of states are of both spins, and are converged to about 5%, except beside narrow peaks and in dips. Those at the Fermi level are averaged over about 0.1 eV, so beside a steep edge they take in its tail.", "The rest of the states lies in shells that aren't named, such as most elements' outer s, or in no orbital, as between the atoms. Most metals' empty p shells aren't projected on, so their neighbours' counts and shares take in part of that weight.", "These states are calculated without spin–orbit coupling, which would split Hf 5d and Sn 5p."], "values": {"filled_shells": {"Hf 5d": {"electrons_per_atom": 3.1, "centre_eV": -1.76, "lower_mark_eV": -4.4, "upper_mark_eV": -0.3}, "Al 3p": {"electrons_per_atom": 2.4, "centre_eV": -2.65, "lower_mark_eV": -5.0, "upper_mark_eV": -0.9}, "Sn 5s": {"electrons_per_atom": 1.2, "centre_eV": -8.52, "lower_mark_eV": -9.4, "upper_mark_eV": -5.9}, "Sn 5p": {"electrons_per_atom": 3.0, "centre_eV": -3.36, "lower_mark_eV": -5.3, "upper_mark_eV": -1.3}}, "states_at_the_fermi_level_per_eV_per_atom": 0.75, "mean_states_per_eV_per_atom_in_ranges_from_the_fermi_level": {"−1.5 to 0 eV": 0.86, "−0.3 to 0 eV": 0.91, "0 to 0.3 eV": 0.76, "0 to 1.5 eV": 0.76}, "shares_at_the_fermi_level_percent": {"Hf 5d": 73, "Sn 5p": 8, "Al 3p": 7, "the rest": 11}, "states_at_the_fermi_level_per_eV_per_atom_of_its_element": {"Hf 5d": 0.74, "Al 3p": 0.43, "Sn 5s": 0.011, "Sn 5p": 0.49}}, "structure": {"cell": {"a": 4.344, "c": 8.837}, "sites": [["Hf", "1a", 0, 0, 0], ["Hf", "1b", 0, 0, 0.5], ["Hf", "4i", 0, 0.5, 0.242], ["Al", "1c", 0.5, 0.5, 0], ["Sn", "1d", 0.5, 0.5, 0.5]], "relaxed_in": "r²SCAN", "starting_structure": "a calculated one from the Alexandria database"}, "ground_state": {"method": "r²SCAN", "program": "our DFT code", "energy_above_hull_meV_per_atom": 38, "magnetic_order": "none"}, "notes_on_the_results": {"notes": ["Within 1.5 eV of the Fermi level the density of states, per eV and atom and averaged over about 0.1 eV, is highest (1.21) at +0.65 eV. It stays above half of that from −1.38 to +1.08 eV. Within 1.5 eV of the Fermi level it is lowest (0.12) at +1.40 eV."]}, "run_times": {"this_property": ["Our DFT code, r²SCAN single point with density of states (8 atoms, 256 k-points, 1,800-point k-mesh for the density of states): 24 s on 16 vCPUs (AMD EPYC)."]}}